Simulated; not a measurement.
{"title": "A matched pair for the selective deposition of Mo: MoCl₅, with no inhibitor, on Mo(110) and on H-terminated cristobalite", "precursor": "MoCl₅ [molybdenum pentachloride]", "co-reactant": "H₂ [hydrogen]", "series": ["Selective deposition: each precursor, with no inhibitor, on two surfaces. The first is bare Mo(110), and the second is α-cristobalite SiO₂(101) with 4.9 Si–H per nm²", "Selective deposition: MoCl₅ [molybdenum pentachloride], with no inhibitor, on two surfaces. The first is bare Mo(110), and the second is each member in turn"], "method": "Plane-wave PAW DFT, on periodic slabs. Learned potentials quenched any glass and proposed the poses and paths, and r²SCAN+rVV10 refined the lowest, so it gives the structures, bond lengths and charges. The other functionals' energies are single points on those structures, with hybrids only where the slab has a gap. A lower pose or path may exist, and only a few sorts of first reaction were searched.", "known_errors": "Such calculations failed our test of whether they predict a measured selectivity. A kinetic rule, which we fixed beforehand, turned their energies into a call of growth on one surface, on the other, or with no selectivity. It was right for 22 of 50 published cases (44%), where always saying “no selectivity” is right for 25. Of the 25 selective cases it got 6 and had 3 backwards, and it called 9 of the other 25 selective. Where all the functionals agreed it was right for 19 of 38. On 24 further cases it got 11, as does that same guess. This tests the slabs, the energies and that rule together, and says nothing of any one energy's accuracy. The simpler comparisons of rates that are given here weren't tested themselves, and neither they nor the methods' agreement should be read as a forecast of whether or where a film grows. Each surface is one small, ideal patch, which is taken to stay as it is. A rate is that of the most reactive site that was found, however scarce, so a face with few such sites can seem as reactive as one with many. Steps, grain boundaries, dirt, later reactions, the precursor's decomposition in the gas and the growth of nuclei are left out, so a ratio of first steps' rates isn't a film's selectivity. This method's transition states missed our check against measurements: r²SCAN+rVV10 put 18 of 19, mostly of small molecules on silicon and metals, lower against the gas than experiments do, and was off by 0.38 eV on average (76% of their mean size, or 3.7 decades in a rate at 250 °C), and rev-vdW-DF2 by 0.30 eV (59%). A second check judged r²SCAN+rVV10's mean errors by pass marks that we fixed beforehand. Its measurements are mostly of small molecules, and its desorptions mostly of weakly bound ones, near 200 K. The 55 free-energy barriers to desorption from metals were 22% off, mostly too high, which passes, but is no better than guessing one value for all (rev-vdW-DF2 was 30% off, mostly too low, and misses). Without Au and Ag r²SCAN+rVV10's error is 32%, which would miss. The 31 on bare oxides and graphite were 18% off, which passes (rev-vdW-DF2 was 29% off, and misses). The 20 prefactors of desorption were 1.5 decades off, mostly too high, which only just passes, but is no better than guessing one value for all. The 16 free-energy barriers to a first reaction on metals were 26% off, mostly too low, which misses (rev-vdW-DF2 was 26% off, mostly too low, and misses). The 14 free-energy barriers to a layer's decomposition on metals were 51% off, mostly too high, which misses, and is no better than guessing one value for all (rev-vdW-DF2 was 50% off, and misses). The worst was four times too high, in a perfect layer that left its fragments no free site, and 3 more layers gave no value. The 10 chances that a precursor reacts at a collision were 4.2 decades off, too high in 8, which misses, and is no better than guessing one value for all (rev-vdW-DF2 was 4.0 decades off, too high in 8, and misses). About half of those references are our estimates from the dose that saturates a face, whereas the calculation is for its best site. The 12 chances that H₂ or CH₄ reacts at a collision with a metal were 1.6 decades off, too high in 12, which passes (rev-vdW-DF2 was 1.0 decades off, too high in 10, and passes). The 43 full layers' densities were 27% off, which misses. On metals the outcome was right for 42 of 43 molecules that react on heating, and 18 of 27 that leave whole, which misses. Another 5 of its slowest cases hadn't ended. No rate was checked for a precursor of Mo, Ru or Hf, on a native oxide, or for any precursor on a layer.", "definitions": "Energies are electronic ones, in eV, with no zero-point term. A binding energy, a top and a reaction energy count from the surface and the molecule apart, and are negative where they lie lower. A reaction's top is its highest saddle, or what stands in for one, and its products may lie higher still. Its barrier is that top above the whole molecule's bound state, as it's given. No barrier was searched between that state and the gas or a path's start, so the desorption barrier is taken as the binding's size. A reaction's values are those of the site where its path was followed, and its product may lie lower at another. A table of the fastest reaction's rates takes each method's own fastest at each temperature. A star marks what is bound to the surface, and ·H a molecule or ligand that has taken up a hydrogen.", "rates": {"about": "Rates are by transition-state theory, from each named method's energies on r²SCAN+rVV10's structures, with a value for each temperature. The spread is the range of the methods' logarithms. rev-vdW-DF2 and optB88-vdW are close kin, so their agreement shows little. Gases are ideal, with their translation, rigid rotation, symmetry number and spin. Calculated vibrations are r²SCAN+rVV10's harmonic ones, of the whole molecule and of the surface's light atoms that it engages. A small imaginary one counts as real, and any under 50 cm⁻¹ is raised to that. Estimated vibrations come from a rule of ours, which turns a gas's rigid motions into soft vibrations and is fitted to calculated ones, so their prefactors are only typical ones. On 919 calculated states, most of them outside that fit, it misses the free energy's thermal part by 12% on average (about 13-fold in a rate at 280 °C), and by far more with bulky ligands, so it's shifted to match a like calculated state where there is one. Every site is taken to cover 0.2 nm², to match the calculated one, to ignore its neighbours and to trap each molecule that strikes it while it's empty. Desorption follows from that by detailed balance. “At once” marks a constant over kT/h, about 10¹³ s⁻¹, where this theory fails and no spread is given. A reaction's rate is how fast an unreacted site is converted for good, if that were its only reaction. A product can fall back until its by-product leaves, or until a further step uses it up, which is assumed to take a second. Only the time that a site spends unreacted is counted, so a rate can exceed that step's. A reaction with no barrier, whose product lies below the bound molecule, is taken straight from the gas, with no wait as that molecule, so its rate is an upper limit. An H atom that splits off an arriving molecule on a metal is assumed not to return. The rate includes the wait for a molecule, so it can't exceed the collisions, and methods that all reach that limit may still differ on the barrier. Tunnelling, other conformers and a weakly bound molecule's free gliding are left out, so the spread isn't the whole error. These are single steps on an ideal face, and not rates of growth.", "celsius": [250, 400, 550], "pressures_Pa": {"precursor": 10, "co-reactant": 100}}, "surfaces": {"Mo(110)": {"is": "bare Mo(110)", "work_function_eV": {"r²SCAN+rVV10": 4.74}}, "H-terminated cristobalite": {"is": "α-cristobalite SiO₂(101) with 4.9 Si–H per nm²", "slab's_band_edges_from_the_vacuum_eV": {"r²SCAN+rVV10": {"highest_filled": -8.14, "lowest_empty": -0.74}, "HSE06-D3(BJ)": {"highest_filled": -8.93, "lowest_empty": -0.38}}}}, "precursor_on_the_clean_surfaces": {"Mo(110)": {"cell": "1.12 nm², 64 atoms before the gas, 3×3 k-points and 510 eV", "doubts": ["Some of these results are doubtful; see the notes after them."], "whole_molecule": {"held_by": "4 bonds between its Mo and the face's Mo and 8 bonds between its Cl and the face's Mo", "shortest_distances_Å": {"its Mo to the face's Mo": 2.58, "its Cl to the face's Mo": 2.41}, "its_most_stretched_bond": "Mo–Cl, by 16%", "bader_charge_of_the_bound_molecule_e": -1.8, "binding_energy_eV": {"r²SCAN+rVV10": -6.78, "rev-vdW-DF2": -6.31, "optB88-vdW": -6.23, "spread": "0.55 eV (8%)"}, "vibrations": "calculated", "desorption": {"log10_prefactor_per_second_at_400_C": 17.4, "log10_rate_constant_per_second": {"r²SCAN+rVV10": [-46.6, -32.3, -23.3], "rev-vdW-DF2": [-42.0, -28.8, -20.4], "optB88-vdW": [-41.3, -28.2, -19.9], "spread": [5.3, 4.1, 3.4]}}}, "fastest_reaction_by_r²SCAN+rVV10_at_400_C": {"equation": "MoCl₅ → MoCl₄* + Cl*", "doubts": ["Some of these results are doubtful; see the notes after them."], "sort": "scission of its Mo–Cl bond", "bader_charge_of_the_gas's_atoms_at_its_end_e": -2.19, "reaction_energy_eV": {"r²SCAN+rVV10": -7.56, "rev-vdW-DF2": -6.98, "optB88-vdW": -6.85, "spread": "0.71 eV (9%)"}, "vibrations": "calculated", "notes_on_the_results": {"doubts": ["No barrier was found on the path to its product, so its rate is an upper limit."]}}, "log10_rate_of_the_fastest_reaction_per_site_per_second": {"r²SCAN+rVV10": [4.1, 4.1, 4.0], "rev-vdW-DF2": [4.1, 4.1, 4.0], "optB88-vdW": [4.1, 4.1, 4.0], "spread": [0.0, 0.0, 0.0]}, "notes_on_the_results": {"doubts": ["The search for poses also met a reacted state (MoCl₅ → MoCl₃* + Cl* + Cl*) at about -7.7 eV in r²SCAN+rVV10, below the bound molecule and every product on the surface that is given. No path to it is given, so the molecule may be held more firmly than these values and rates suggest."]}}, "H-terminated cristobalite": {"cell": "1.63 nm², 104 atoms before the gas, 1×1 k-points and 540 eV", "whole_molecule": {"held_by": "no bond or hydrogen bond, going by distances", "shortest_distances_Å": {"its Mo to the face's O": 3.57}, "its_most_stretched_bond": "Mo–Cl, by 4%", "bader_charge_of_the_bound_molecule_e": -0.01, "binding_energy_eV": {"r²SCAN+rVV10": -0.46, "rev-vdW-DF2": -0.4, "optB88-vdW": -0.6, "HSE06-D3(BJ)": -0.64, "spread": "0.24 eV (52%)"}, "vibrations": "calculated", "desorption": {"log10_rate_constant_per_second": {"r²SCAN+rVV10": ["at once", "at once", "at once"], "rev-vdW-DF2": ["at once", "at once", "at once"], "optB88-vdW": [12.1, 13.1, "at once"], "HSE06-D3(BJ)": [11.7, 12.8, "at once"]}}}, "fastest_reaction_by_r²SCAN+rVV10_at_400_C": {"equation": "Si–H* + MoCl₅ → Si–Cl* + MoHCl₄", "sort": "a swap of its Cl for the hydrogen of the face's Si–H", "lengths_at_its_top_Å": {"Si–H, parting": 1.61, "Si–Cl, forming": 2.49, "Mo–H, forming": 1.82}, "barrier_eV": {"r²SCAN+rVV10": 0.8, "rev-vdW-DF2": 0.85, "optB88-vdW": 0.88, "HSE06-D3(BJ)": 0.77, "spread": "0.11 eV (14%)"}, "top_eV": {"r²SCAN+rVV10": 0.34, "rev-vdW-DF2": 0.44, "optB88-vdW": 0.29, "HSE06-D3(BJ)": 0.13, "spread": "0.31 eV (91%)"}, "reaction_energy_with_the_by_product_in_the_gas_eV": {"r²SCAN+rVV10": -0.3, "rev-vdW-DF2": -0.18, "optB88-vdW": -0.17, "HSE06-D3(BJ)": -0.46, "spread": "0.29 eV (97%)"}, "desorption_barrier_of_the_by_product_eV": {"r²SCAN+rVV10": 0.39, "rev-vdW-DF2": 0.31, "optB88-vdW": 0.47, "HSE06-D3(BJ)": 0.53, "spread": "0.22 eV (56%)"}, "vibrations": "calculated", "log10_prefactor_per_second_at_400_C": 11.9}, "log10_rate_of_the_fastest_reaction_per_site_per_second": {"r²SCAN+rVV10": [-4.9, -4.0, -3.3], "rev-vdW-DF2": [-5.8, -4.7, -4.0], "optB88-vdW": [-4.3, -3.5, -3.0], "HSE06-D3(BJ)": [-2.8, -2.4, -2.1], "spread": [3.0, 2.3, 1.9]}, "other_reactions": [{"equation": "Si–H* + MoCl₅ → Si–MoCl₄* + HCl", "r²SCAN+rVV10": {"top_eV": 0.78, "reaction_energy_with_the_by_product_in_the_gas_eV": 0.57}}]}}, "co_reactant_on_the_clean_surface": {"Mo(110)": {"cell": "1.12 nm², 64 atoms before the gas, 3×3 k-points and 510 eV", "whole_molecule": {"held_by": "2 bonds between its H and the face's Mo", "shortest_distances_Å": {"its H to the face's Mo": 1.88}, "its_most_stretched_bond": "H–H, by 17%", "bader_charge_of_the_bound_molecule_e": -0.17, "binding_energy_eV": {"r²SCAN+rVV10": -0.5, "rev-vdW-DF2": -0.4, "optB88-vdW": -0.35, "spread": "0.15 eV (30%)"}, "vibrations": "calculated", "desorption": {"log10_prefactor_per_second_at_400_C": 14.4, "log10_rate_constant_per_second": {"r²SCAN+rVV10": [10.2, 11.2, 11.7], "rev-vdW-DF2": [11.1, 11.9, 12.3], "optB88-vdW": [11.6, 12.3, 12.6], "spread": [1.4, 1.1, 0.9]}}}, "fastest_reaction_by_r²SCAN+rVV10_at_400_C": {"equation": "H₂ → H* + H*", "doubts": ["Some of these results are doubtful; see the notes after them."], "sort": "scission of its H–H bond", "lengths_at_its_top_Å": {"H–H, parting": 1.06}, "bader_charge_of_the_gas's_atoms_at_its_end_e": -0.98, "barrier_eV": {"r²SCAN+rVV10": 0.05, "rev-vdW-DF2": 0.07, "optB88-vdW": 0.08, "spread": "0.03 eV"}, "top_eV": {"r²SCAN+rVV10": -0.45, "rev-vdW-DF2": -0.34, "optB88-vdW": -0.27, "spread": "0.18 eV (40%)"}, "reaction_energy_eV": {"r²SCAN+rVV10": -1.62, "rev-vdW-DF2": -1.41, "optB88-vdW": -1.33, "spread": "0.29 eV (18%)"}, "vibrations": "calculated", "log10_prefactor_per_second_at_400_C": 13.0, "notes_on_the_results": {"doubts": ["By r²SCAN+rVV10 at 400 °C its H could return within a second, so its rate holds only if that H is carried off."]}}, "log10_rate_of_the_fastest_reaction_per_site_per_second": {"r²SCAN+rVV10": [6.2, 6.2, 6.1], "rev-vdW-DF2": [6.2, 6.1, 6.0], "optB88-vdW": [6.2, 6.0, 5.9], "spread": [0.0, 0.2, 0.2]}}}, "comparison": {"about": "These are calculated steps on ideal slabs, and no forecast of whether or where a film grows, even where the methods agree. A rule that we built on such steps called 22 of 50 published cases of selective deposition rightly (44%), where always saying “no selectivity” gets 25. What follows comes from the same states as the rates above. The precursor's uptake is how often an empty site gains it for at least a second. Where the bound molecule stays that long, every collision is assumed to count, less any that a calculated saddle before that state turns back. Otherwise it's the collisions times the chance of its likeliest reaction that leaves its central atom there. It has a range where a product can fall back or carry that atom off, or where the whole molecule, if it ignored its neighbours, would fill most sites but leaves within a second, as the further step that uses that state up takes a second or no time. Where r²SCAN+rVV10 has a by-product leave within that second, its calculated exit is the further step, and gives no range.", "log10_of_the_precursor's_uptake_on_Mo(110)_over_that_on_H-terminated cristobalite": {"r²SCAN+rVV10": ["9.0 to 13.2", "8.0 to 11.3", "7.4 to 10.1"], "rev-vdW-DF2": ["10.0 to 14.5", "8.8 to 12.3", "8.0 to 10.9"], "optB88-vdW": ["8.5 to 13.1", "7.6 to 11.3", "7.0 to 10.0"], "spread": [1.5, 1.2, 1.0]}, "at_400_C": "By r²SCAN+rVV10, on Mo(110) the precursor binds by 6.8 eV and stays, and is assumed to be taken up at every collision, which is an upper limit, as any barrier on its way in is left out. On H-terminated cristobalite the precursor is taken up by reacting (Si–H* + MoCl₅ → Si–MoCl₄* + HCl), at about 10^-7 s⁻¹, or at about 10^-4 s⁻¹ if the product of another path (Si–H* + MoCl₅ → Si–Cl* + MoHCl₄), which can fall back or desorb, is used up at once. On H-terminated cristobalite the precursor also reacts and leaves again (Si–H* + MoCl₅ → Si–Cl* + MoHCl₄), at about 10^-4 s⁻¹, which doesn't deposit its central atom but changes the face. Its calculated uptake is at least tenfold faster on Mo(110) by all 3 methods."}, "run_times": {"about": "Measured hours of all the calculations that this pair draws on, most of which other records share. A card is a GPU.", "programs": ["dft", "dft", "PET-MAD-S 1.6.0", "simple-dftd3 1.7"], "r²SCAN+rVV10": {"core_hours": 414.83}, "rev-vdW-DF2": {"core_hours": 18.99}, "optB88-vdW": {"core_hours": 15.06}, "HSE06-D3(BJ)": {"core_hours": 35.72}, "searches, and other runs": {"core_hours": 101.34, "card_hours": 0.07}}}